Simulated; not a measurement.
{"material": "amorphous Si₇₀Al₃₀ oxide", "nominal_atomic_percent": {"Al": 10.53, "O": 64.91, "Si": 24.56}, "how_its_cells_were_made": "The learned potential PET-MAD-S 1.6 cooled 6 melts of about 98 atoms (starting temperature 4300 to 4500 K) at 95 to 99 K/ps, with its pressure corrected to DFT's, to 45% of their starting temperature, and then to 300 K in a few ps. VASP, in r²SCAN+rVV10 without spin, then relaxed each glass's atoms and volume at 0 K. Springs kept the hot anions from pairing. So fast a quench leaves more disorder than a real glass has, and the composition may really crystallise or unmix.", "cell": "Number 4 of 6. One cell's values scatter about the glass's.", "atoms_in_the_cell": {"Al": 10, "O": 63, "Si": 24}, "structure": {"method": "A learned potential's quench, last relaxed in r²SCAN+rVV10 by our DFT code.", "cubic_cell_side_angstrom": 10.9, "positions_angstrom": {"Al": [[3.1, 4.93, 8.39], [10.12, 1.79, 8.38], [1.91, 2.77, 6.91], [4.17, 0.06, 3.07], [8.16, 7.35, 3.45], [4.07, 7.97, 7.24], [8.53, 2.95, 1.82], [5.97, 5.26, 9.14], [0.17, 5.7, 3.48], [0.7, 9.99, 9.98]], "O": [[5.86, 10.72, 3.25], [2.08, 9.09, 9.53], [0.39, 6.91, 6.33], [3.59, 4.47, 3.81], [9.16, 7.13, 8.2], [7.18, 9.24, 9.87], [8.4, 0.75, 3.48], [0.55, 10.78, 0.81], [8.8, 3.35, 3.45], [4.97, 6.84, 6.26], [4.97, 5.39, 10.55], [9.63, 9.06, 5.92], [0.4, 2.2, 7.28], [4.88, 4.35, 8.0], [3.45, 9.85, 4.16], [3.2, 10.79, 1.6], [2.78, 8.85, 6.51], [2.72, 4.29, 1.41], [7.82, 4.86, 8.9], [10.29, 5.23, 2.02], [2.8, 6.92, 10.89], [5.2, 7.98, 0.05], [7.39, 10.74, 6.06], [10.25, 8.93, 9.86], [10.44, 1.71, 4.76], [3.99, 1.79, 3.41], [6.77, 3.01, 9.98], [7.62, 9.85, 1.56], [0.75, 6.82, 9.17], [1.97, 2.0, 0.5], [2.15, 2.58, 5.09], [3.41, 2.32, 7.61], [6.14, 0.53, 10.8], [9.59, 6.42, 10.59], [9.95, 2.1, 1.21], [4.49, 2.6, 0.26], [6.86, 6.64, 4.29], [6.93, 2.35, 1.56], [0.25, 4.73, 4.92], [4.75, 3.15, 5.59], [9.57, 2.99, 9.55], [1.3, 1.15, 2.98], [7.47, 5.68, 6.58], [7.93, 9.14, 3.99], [8.39, 4.36, 0.59], [2.61, 3.98, 9.72], [4.91, 8.93, 8.41], [8.62, 1.09, 7.93], [8.01, 2.3, 5.67], [6.12, 1.89, 7.42], [6.4, 6.9, 8.86], [0.05, 0.75, 9.6], [1.79, 4.62, 7.1], [1.54, 0.14, 5.51], [9.95, 4.86, 7.28], [7.16, 8.21, 6.35], [9.9, 7.12, 4.09], [8.77, 0.3, 10.71], [8.17, 6.81, 1.83], [4.24, 6.34, 2.03], [3.17, 6.75, 8.36], [1.01, 8.75, 4.56], [1.76, 6.18, 3.05]], "Si": [[3.05, 5.37, 2.58], [5.91, 8.3, 9.49], [2.19, 7.49, 9.52], [6.51, 6.8, 5.84], [7.38, 10.47, 3.03], [8.24, 3.69, 9.96], [3.7, 2.98, 4.38], [10.19, 0.92, 0.2], [7.39, 10.41, 0.05], [4.85, 2.86, 7.17], [9.16, 5.81, 1.09], [8.92, 2.06, 4.36], [8.05, 9.34, 5.69], [2.28, 9.59, 5.19], [2.99, 3.26, 0.21], [7.52, 1.29, 6.82], [6.01, 2.11, 0.27], [1.08, 1.35, 4.55], [8.63, 5.71, 7.67], [1.88, 0.75, 1.52], [10.7, 8.0, 5.27], [4.36, 6.66, 0.45], [10.15, 7.4, 9.45], [0.38, 5.28, 6.41]]}}, "density": {"method": "The volume that VASP's r²SCAN+rVV10 gave after the learned potential's quench.", "known_error": "It was 4% from the measured density (root mean square) in 45 oxide glasses and dense films.", "g_per_cm3": 2.5}, "thermal_conductivity": {"method": "Calculated by the harmonic theory of Allen and Feldman, in r²SCAN+rVV10 without spin, by our plane-wave PAW DFT code. That relaxed the cell's atoms again at its volume, to 0.003 eV/Å, and found its force constants by perturbation theory, at 500 eV and Γ. They were interpolated to 4×4×4 wavevectors, with the long-ranged forces of the Born charges. A mode's diffusivity sums its couplings to the others by the heat flux, and we gave that sum's delta function a Gaussian's standard deviation of 1.6 meV, which is four spacings of the lower half of the modes. The modes have Bose–Einstein statistics, and the structure is frozen at every temperature. Anharmonicity, the long free paths of sound waves, any electrons' heat and a film's interfaces are left out.", "known_error": "It usually reads low, and it failed its check on films. For about 55 bulk oxide glasses at room temperature, it gave a median 0.8 of the measured value, and 0.65 to 1.1 for eight in ten. About a quarter of those were measured as diffusivities, which we multiplied by our own heat capacities. For 19 oxide and nitride films the median was 0.8 too, but that range was 0.5 to 1.6, and it predicted the changes between one laboratory's films no better than assuming none. In–Zn and In–Ga–Zn oxides read 0.45 to 0.75, and no oxide of Hf or Zr could be checked. Other temperatures are nearly unchecked, and the cold values can be much lower still, as Si₃N₄'s was at 100 K.", "at_300_k_w_per_m_k": 0.953, "along_x_y_and_z_at_300_k_w_per_m_k": [1.08, 0.835, 0.943], "by_temperature_w_per_m_k": {"100 K": 0.443, "150 K": 0.635, "200 K": 0.773, "250 K": 0.875, "300 K": 0.953, "400 K": 1.06, "500 K": 1.13, "600 K": 1.17}}, "dielectric_response": {"method": "Perturbation theory in r²SCAN+rVV10 by our DFT code, on a shifted 2×2×2 mesh, with the ions' part from the harmonic modes at Γ. One soft mode can dominate that part in a cell.", "known_error": "These weren't themselves checked against measurements. In 356 oxide cells both constants were a median 2% above those of a method in VASP, whose static constant erred by about 25% against measured oxides. That one was 1.6 to 1.8 times too high for five of nine films with much La or Zr, and only 0.4 to 0.6 of the four highest measured constants, those of Nb₂O₅, SrTa₂O₆, LaLuO₃ and a bismuth borate.", "electronic_dielectric_constant": 2.35, "static_dielectric_constant": 5.01, "mean_born_charges_e": {"Al": 2.7, "O": -1.65, "Si": 3.2}}, "run_times": ["r²SCAN+rVV10 relaxation, perturbation theory with a field and Allen–Feldman sums in our DFT code (97 atoms): 362 s on 16 vCPUs (AMD EPYC)."]}